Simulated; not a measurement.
{"formula": "K2CuTaSe4", "space_group": "Fddd", "property": "band gap under pressure", "method": {"name": "r²SCAN+rVV10, from cells of slightly less and more volume with the shape and atoms relaxed, at 0 K", "program": "dft", "known_error": "In our tests of r²SCAN on nine mostly stiff crystals without moments, the gap's dE/d ln V was on average 1.0 eV from the measured one and its dE/dP 7 meV per GPa, though a soft crystal's error per GPa can be many times that."}, "notes": ["The slopes leave out spin–orbit coupling, which can change them.", "The remaining notes are on the crystal's structure and ground state.", "r²SCAN+rVV10 puts Cu's and Ag's filled d levels too high, so such a compound's gap is typically 0.6 to 1.1 eV too narrow, and can close."], "caution": "Some of these results are doubtful; see the notes after them.", "structure": {"origin_choice": 2, "cell": {"a": 5.704, "b": 13.408, "c": 23.821}, "sites": [["K", "16g", 0.125, 0.125, 0.445], ["Cu", "8a", 0.125, 0.125, 0.125], ["Ta", "8b", 0.125, 0.125, 0.625], ["Se", "32h", 0.1192, 0.271, 0.9328]], "relaxed_in": "r²SCAN+rVV10", "starting_structure": "a measured one from the Crystallography Open Database"}, "values": {"gap_slope_with_pressure_meV_per_GPa": -10.5, "gap_slope_with_log_volume_eV": 0.23, "least_direct_gap_slope_with_log_volume_eV": 0.01, "hydrostatic_bulk_modulus_GPa": 21.5}, "ground_state": {"method": "r²SCAN+rVV10", "program": "dft", "energy_above_hull_meV_per_atom": 0, "band_gap_eV": 2.22, "band_gap_with_spin_orbit_eV": 2.19, "magnetic_order": "none"}, "notes_on_the_results": {"notes": ["With 2% less and more volume (steps of 0.02 in ln V), and the shape and atoms relaxed, the pressure changes by +0.46 and −0.40 GPa, which is a bulk modulus of 21.5 GPa. Each 1% of volume changes a by 0.11%, b by 0.48% and c by 0.41%.", "The r²SCAN+rVV10 gap changes by −5 meV when squeezed and by +4 meV when stretched, so dE/d ln V is 0.23 eV and dE/dP is −10.5 meV per GPa.", "The least direct gap changes by 0 meV when squeezed and by 0 meV when stretched, so its dE/d ln V is 0.01 eV and its dE/dP is −0.5 meV per GPa.", "A slope of under 1 eV in the volume is within the method's error, so even its sign is unsure."]}, "run_times": {"this_property": ["r²SCAN+rVV10 relaxation in a fixed cell, 6 runs (16 atoms, 120 k-points): from 19 s (1 step) to 35 s (4 steps) on 16 vCPUs (AMD EPYC), summing to 2.9 min.", "r²SCAN+rVV10 single point with band energies, 3 runs (16 atoms, 20 k-points, bands at 24 k-points): 9 to 11 s each on 16 vCPUs (AMD EPYC), summing to 30 s.", "Together these used 54 vCPU-minutes."]}}